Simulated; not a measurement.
{"material": "Pd₂Ga on AlSb(001)", "family": "metallic compounds on III–V and II–VI semiconductors", "design": {"semiconductor": "AlSb", "face": "(001)", "contact": "Pd2Ga"}, "name": "Pd₂Ga on AlSb(001)", "semiconductor": "AlSb", "semiconductor_face": "(001)", "contact": "Pd2Ga", "contact_structure": "relaxed from COD 8102983", "contact_space_group": "Pnma", "spin": "none, so any magnetic order is left out", "terminating_element": null, "segregated_element": null, "method": "Periodic cells of alternating semiconductor and contact, each with two interfaces and its own orientation of the contact, which takes the strain. The learned potential PET-MAD chose each cell's endings and arrangement. Our DFT code then relaxed all but the semiconductor's middle in r²SCAN (PAW, 480 eV). A barrier joins r²SCAN's Fermi level to the bulk's HSE06 band edges through the electrostatic potential in that middle, with spin–orbit coupling in the valence edge. It and the interface energy are means of the cell's two interfaces. The interface energy is against the bulk semiconductor and the strained contact, whose strain energy is the learned potential's, at the chemical potentials given, and against the pure element for any added atoms. A relaxation has settled once its forces are under 0.12 eV/Å and the next step promises under 0.03 eV, or once they are under 0.35 eV/Å and two steps have gained under 0.03 eV.", "check_against_measurements": {"summary": "This method failed its comparison with measurements on such contacts. Against 47 published barriers of cleanly laid contacts on III–V crystals, nearly all pure metals and two on an antimony-covered face, it was 0.30 eV off (root mean square), and 0.19 eV too low on average. The difference between two contacts on one crystal was 0.22 eV off, which is worse than the 0.17 eV of predicting none, though the difference between two semiconductors under one metal did beat that. These compounds, the ordered alloys and interface energies are unchecked. So these values are this method's, and aren't known to be a real contact's.", "properties": {}}, "notes": ["every interface is clean and at 0 K; the search lets the outer 3 to 4 Å of each crystal mix, which for a reactive metal can take up most or all of the contact, as that may be only 11 Å thick", "the search is short and can miss the lowest arrangement, and the barriers have no image lowering or band bending", "the k-mesh is shifted to leave out the zone's centre, so states at a band's very edge aren't sampled; a negative barrier means that the Fermi level lies in the band, and its size is rough", "VASP supplied the band edges' small steps from the k-mesh to the true extrema, and the spin–orbit shift"], "caution": "Some of these results are doubtful; see the notes after them.", "electron_barrier_eV": 0.95, "hole_barrier_eV": 0.62, "hse06_band_gap_eV": 1.57, "interface_energy_J_per_m2": 0.31, "values_are": "means over the cells", "cells_without_a_result": 0, "barrier_standard_error_eV": 0.1, "barrier_standard_error_is": "from the 0.14 eV by which such a contact's cells usually scatter", "chemical_potentials_against_the_elements_eV": {"Al": -0.27, "Sb": -0.27, "Pd": -0.49, "Ga": -0.98}, "cells": [{"contact_face": "(001)", "contact_strains_percent": [5.8, -3.6], "area_angstrom2": 114.6, "formula": "Al55Ga35Pd82Sb48", "electron_barrier_eV": 0.96, "hole_barrier_eV": 0.61, "interface_energy_J_per_m2": 0.34, "rough_electron_barriers_at_the_semiconductors_upper_and_lower_faces_from_the_field_in_its_middle_eV": [0.88, 1.04], "k_mesh": [4, 2, 1], "largest_force_eV_per_angstrom": 0.048, "relaxation_settled": true, "thickest_mixed_layer_angstrom": 1.3, "contact_atoms": 117, "contact_atoms_over_3.6_angstrom_from_the_semiconductors": 72, "structure_from_the_learned_potential": {"lattice_angstrom": [[4.37, 8.74, 0.0], [-8.74, 8.74, 0.0], [0.149, 5.579, 40.516]], "species": ["Ga", "Ga", "Ga", "Ga", "Ga", "Pd", "Pd", "Pd", "Pd", "Pd", "Pd", "Pd", "Pd", "Pd", "Pd", "Ga", "Ga", "Ga", "Ga", "Ga", "Pd", "Pd", "Pd", "Pd", "Pd", "Al", "Pd", "Pd", "Pd", "Al", "Al", "Pd", "Al", "Al", "Al", "Pd", "Pd", "Al", "Sb", "Sb", "Sb", "Sb", "Sb", "Sb", "Al", "Al", "Al", "Al", "Al", "Al", "Sb", "Sb", "Sb", "Sb", "Sb", "Sb", "Al", "Al", "Al", "Al", "Al", "Al", "Sb", "Sb", "Sb", "Sb", "Sb", "Sb", "Al", "Al", "Al", "Al", "Al", "Al", "Sb", "Sb", "Sb", "Sb", "Sb", "Sb", "Al", "Al", "Al", "Al", "Al", "Al", "Sb", "Sb", "Sb", "Sb", "Sb", "Sb", "Al", "Al", "Al", "Al", "Al", "Al", "Sb", "Sb", "Sb", "Sb", "Sb", "Sb", "Al", "Al", "Al", "Al", "Al", "Al", "Sb", "Sb", "Sb", "Sb", "Sb", "Sb", "Al", "Al", "Al", "Al", "Al", "Al", "Sb", "Sb", "Sb", "Sb", "Sb", "Sb", "Al", "Pd", "Pd", "Pd", "Al", "Al", "Al", "Al", "Pd", "Pd", "Pd", "Al", "Pd", "Pd", "Pd", "Pd", "Pd", "Ga", "Ga", "Ga", "Ga", "Ga", "Pd", "Pd", "Pd", "Pd", "Pd", "Pd", "Pd", "Pd", "Pd", "Pd", "Ga", "Ga", "Ga", "Ga", "Ga", "Pd", "Pd", "Pd", "Pd", "Pd", "Pd", "Pd", "Pd", "Pd", "Pd", "Ga", "Ga", "Ga", "Ga", "Ga", "Pd", "Pd", "Pd", "Pd", "Pd", "Pd", "Pd", "Pd", "Pd", "Pd", "Ga", "Ga", "Ga", "Ga", "Ga", "Pd", "Pd", "Pd", "Pd", "Pd", "Pd", "Pd", "Pd", "Pd", "Pd", "Ga", "Ga", "Ga", "Ga", "Ga", "Pd", "Pd", "Pd", "Pd", "Pd", "Pd", "Pd", "Pd", "Pd", "Pd"], "cartesian_positions_angstrom": [[-5.907, 12.884, -15.805], [-2.572, 14.457, -15.783], [-0.555, 2.167, -15.644], [-3.375, 7.139, -15.662], [0.279, 8.796, -15.538], [-4.412, 9.41, -15.281], [-1.815, 4.359, -15.293], [-0.889, 11.002, -15.23], [-7.966, 8.074, -15.251], [1.618, 6.44, -15.157], [0.806, 3.919, -14.383], [-5.502, 7.088, -14.285], [-4.584, 14.356, -14.298], [1.741, 10.374, -14.223], [-1.837, 8.511, -14.126], [-3.844, 3.873, -13.952], [-3.04, 10.892, -13.942], [-0.515, 6.052, -13.836], [3.091, 7.965, -13.729], [-6.407, 9.388, -13.715], [-1.96, 13.239, -13.549], [-5.402, 11.727, -13.44], [-0.015, 1.43, -13.225], [-3.173, 6.14, -13.203], [0.592, 8.148, -12.798], [-0.658, 10.37, -12.654], [-1.414, 3.854, -12.509], [-3.38, 16.181, -12.409], [-4.083, 8.806, -12.278], [1.071, 3.475, -12.069], [-4.036, 13.634, -12.033], [2.533, 6.149, -11.937], [-5.457, 6.41, -11.905], [-1.665, 7.421, -11.729], [1.983, 10.518, -11.734], [-2.854, 11.384, -11.473], [0.104, 12.52, -11.449], [-5.308, 10.856, -11.117], [2.049, 8.329, -10.237], [-1.945, 4.959, -10.198], [-6.573, 8.638, -10.221], [-2.089, 13.39, -9.898], [-2.345, 9.23, -9.925], [-6.47, 13.176, -9.872], [4.286, 8.684, -8.659], [-4.115, 4.319, -8.624], [-0.007, 8.754, -8.545], [-4.493, 8.625, -8.467], [0.004, 4.399, -8.415], [-4.274, 13.091, -8.332], [-0.019, 2.121, -7.018], [-0.02, 6.602, -6.931], [0.046, 10.934, -6.996], [-4.355, 6.454, -6.96], [-4.385, 10.848, -6.925], [-4.371, 15.348, -6.943], [-6.555, 6.555, -5.408], [-6.555, 10.925, -5.408], [2.185, 6.555, -5.408], [-2.185, 2.185, -5.408], [-2.185, 6.555, -5.408], [-2.185, 10.925, -5.408], [-6.555, 8.74, -3.863], [2.185, 4.37, -3.863], [2.185, 8.74, -3.863], [-2.185, 4.37, -3.863], [-2.185, 8.74, -3.863], [-2.185, 13.11, -3.863], [-4.37, 4.37, -2.318], [-4.37, 8.74, -2.318], [-4.37, 13.11, -2.318], [0.0, 0.0, -2.318], [0.0, 4.37, -2.318], [0.0, 8.74, -2.318], [-4.37, 6.555, -0.772], [-4.37, 10.925, -0.772], [-4.37, 15.295, -0.772], [0.0, 2.185, -0.772], [0.0, 6.555, -0.772], [0.0, 10.925, -0.772], [-2.185, 2.185, 0.772], [-2.185, 6.555, 0.772], [-2.185, 10.925, 0.772], [-6.555, 6.555, 0.772], [-6.555, 10.925, 0.772], [2.185, 6.555, 0.772], [-2.185, 4.37, 2.318], [-2.185, 8.74, 2.318], [-2.185, 13.11, 2.318], [-6.555, 8.74, 2.318], [2.185, 4.37, 2.318], [2.185, 8.74, 2.318], [0.0, 0.0, 3.863], [0.0, 4.37, 3.863], [0.0, 8.74, 3.863], [-4.37, 4.37, 3.863], [-4.37, 8.74, 3.863], [-4.37, 13.11, 3.863], [0.0, 2.185, 5.408], [0.0, 6.555, 5.408], [0.0, 10.925, 5.408], [-4.37, 6.555, 5.408], [-4.37, 10.925, 5.408], [-4.37, 15.295, 5.408], [-6.56, 6.542, 6.947], [-6.541, 10.94, 6.993], [2.182, 6.531, 6.915], [-2.178, 2.204, 6.93], [-2.193, 6.612, 6.918], [-2.201, 10.911, 6.966], [-2.037, 4.432, 8.415], [2.138, 8.718, 8.429], [-2.176, 13.101, 8.524], [-6.498, 8.7, 8.526], [-6.463, 13.167, 8.544], [-2.241, 8.727, 8.556], [-4.232, 4.294, 9.844], [-4.401, 17.451, 9.907], [-0.012, 8.605, 10.011], [0.09, 4.415, 10.077], [-4.295, 13.211, 10.188], [-4.368, 8.594, 10.214], [-0.04, 10.881, 11.389], [-0.437, 2.162, 11.35], [-5.441, 10.972, 11.449], [-4.388, 6.235, 11.675], [-4.344, 15.505, 11.749], [-0.034, 6.551, 11.784], [-2.77, 10.998, 12.642], [-4.096, 8.902, 12.737], [1.198, 3.871, 12.774], [2.013, 11.052, 13.104], [-5.054, 13.14, 13.218], [-2.319, 7.207, 13.243], [1.17, 8.834, 13.367], [-1.98, 14.267, 13.402], [2.234, 6.494, 13.436], [-7.145, 7.99, 13.613], [-0.653, 11.95, 13.707], [-8.028, 10.367, 13.814], [-5.665, 10.831, 14.226], [-3.972, 5.765, 14.483], [-3.159, 12.5, 14.651], [-0.288, 7.324, 14.59], [3.257, 8.958, 14.637], [-4.443, 15.516, 15.084], [-1.877, 10.307, 15.165], [0.677, 5.035, 15.002], [-5.215, 8.498, 15.112], [-2.91, 3.598, 15.156], [-0.475, 2.846, 15.574], [0.656, 9.881, 15.612], [-2.806, 8.06, 15.589], [-5.604, 13.343, 15.667], [-2.071, 14.984, 15.804], [-7.58, 8.986, 16.357], [-1.596, 5.435, 16.352], [1.92, 7.158, 16.433], [-0.806, 12.41, 16.529], [-4.176, 10.603, 16.611], [-0.485, 7.67, 17.087], [-3.242, 12.94, 17.17], [3.003, 9.441, 17.078], [-4.021, 5.878, 17.075], [-6.651, 11.254, 16.857], [-1.627, 9.891, 17.571], [-4.319, 15.259, 17.558], [-2.566, 3.009, 17.562], [-5.118, 8.137, 17.549], [0.892, 4.756, 17.485], [-2.568, 7.376, 18.495], [-5.328, 12.716, 18.489], [0.939, 9.212, 18.479], [-1.741, 14.411, 18.561], [0.066, 2.24, 18.412], [-3.699, 9.637, 18.968], [2.34, 6.256, 18.912], [-0.26, 11.482, 18.926], [-7.218, 7.997, 18.88], [-1.129, 4.527, 18.909], [-0.052, 6.783, 19.538], [-2.748, 11.945, 19.52], [3.463, 8.523, 19.494], [-3.583, 4.998, 19.553], [-6.159, 10.232, 19.432], [-1.345, 9.366, 20.358], [-4.044, 14.559, 20.388], [-2.195, 2.422, 20.392], [-4.883, 7.566, 20.364], [1.223, 4.145, 20.408], [-2.46, 7.165, 21.015], [-5.071, 12.26, 20.932], [1.114, 8.907, 20.947], [-1.612, 14.065, 21.027], [0.256, 1.826, 20.875], [-3.924, 9.973, 21.415], [2.204, 6.643, 21.379], [-0.418, 11.832, 21.371], [-7.4, 8.258, 21.365], [-1.317, 4.928, 21.364], [-0.354, 7.446, 22.382], [-3.03, 12.472, 22.379], [3.203, 9.107, 22.33], [-3.903, 5.637, 22.424], [-6.468, 10.722, 22.332], [-1.83, 10.23, 22.747], [-4.477, 15.552, 22.812], [-2.71, 3.4, 22.799], [-5.366, 8.437, 22.819], [0.773, 5.184, 22.78], [-2.9, 8.026, 23.479], [-5.577, 13.242, 23.314], [0.664, 9.884, 23.331], [-2.081, 14.915, 23.436], [-0.251, 2.886, 23.27], [-4.358, 10.504, 24.312], [2.04, 7.323, 24.308], [-0.782, 12.349, 24.151], [-7.696, 8.885, 24.332], [-1.53, 5.526, 24.146]]}, "structure_relaxed_in_r2scan": {"lattice_angstrom": [[4.37, 8.74, 0.0], [-8.74, 8.74, 0.0], [0.138, 5.593, 40.529]], "species": ["Ga", "Ga", "Ga", "Ga", "Ga", "Pd", "Pd", "Pd", "Pd", "Pd", "Pd", "Pd", "Pd", "Pd", "Pd", "Ga", "Ga", "Ga", "Ga", "Ga", "Pd", "Pd", "Pd", "Pd", "Pd", "Al", "Pd", "Pd", "Pd", "Al", "Al", "Pd", "Al", "Al", "Al", "Pd", "Pd", "Al", "Sb", "Sb", "Sb", "Sb", "Sb", "Sb", "Al", "Al", "Al", "Al", "Al", "Al", "Sb", "Sb", "Sb", "Sb", "Sb", "Sb", "Al", "Al", "Al", "Al", "Al", "Al", "Sb", "Sb", "Sb", "Sb", "Sb", "Sb", "Al", "Al", "Al", "Al", "Al", "Al", "Sb", "Sb", "Sb", "Sb", "Sb", "Sb", "Al", "Al", "Al", "Al", "Al", "Al", "Sb", "Sb", "Sb", "Sb", "Sb", "Sb", "Al", "Al", "Al", "Al", "Al", "Al", "Sb", "Sb", "Sb", "Sb", "Sb", "Sb", "Al", "Al", "Al", "Al", "Al", "Al", "Sb", "Sb", "Sb", "Sb", "Sb", "Sb", "Al", "Al", "Al", "Al", "Al", "Al", "Sb", "Sb", "Sb", "Sb", "Sb", "Sb", "Al", "Pd", "Pd", "Pd", "Al", "Al", "Al", "Al", "Pd", "Pd", "Pd", "Al", "Pd", "Pd", "Pd", "Pd", "Pd", "Ga", "Ga", "Ga", "Ga", "Ga", "Pd", "Pd", "Pd", "Pd", "Pd", "Pd", "Pd", "Pd", "Pd", "Pd", "Ga", "Ga", "Ga", "Ga", "Ga", "Pd", "Pd", "Pd", "Pd", "Pd", "Pd", "Pd", "Pd", "Pd", "Pd", "Ga", "Ga", "Ga", "Ga", "Ga", "Pd", "Pd", "Pd", "Pd", "Pd", "Pd", "Pd", "Pd", "Pd", "Pd", "Ga", "Ga", "Ga", "Ga", "Ga", "Pd", "Pd", "Pd", "Pd", "Pd", "Pd", "Pd", "Pd", "Pd", "Pd", "Ga", "Ga", "Ga", "Ga", "Ga", "Pd", "Pd", "Pd", "Pd", "Pd", "Pd", "Pd", "Pd", "Pd", "Pd"], "cartesian_positions_angstrom": [[-5.906, 12.828, -15.791], [-2.549, 14.43, -15.754], [-0.557, 2.154, -15.652], [-3.352, 7.148, -15.636], [0.276, 8.807, -15.569], [-4.406, 9.424, -15.269], [-1.807, 4.341, -15.282], [-0.901, 11.021, -15.23], [-7.956, 8.049, -15.237], [1.632, 6.43, -15.152], [0.795, 3.91, -14.376], [-5.483, 7.082, -14.273], [-4.579, 14.315, -14.278], [1.734, 10.373, -14.244], [-1.826, 8.527, -14.106], [-3.835, 3.881, -13.964], [-3.043, 10.925, -13.952], [-0.519, 6.061, -13.872], [3.095, 7.957, -13.733], [-6.418, 9.4, -13.75], [-1.942, 13.255, -13.482], [-5.412, 11.7, -13.43], [-0.021, 1.442, -13.217], [-3.175, 6.144, -13.137], [0.596, 8.152, -12.775], [-0.656, 10.41, -12.684], [-1.391, 3.903, -12.469], [-3.375, 16.204, -12.414], [-4.096, 8.84, -12.328], [1.094, 3.494, -12.074], [-4.057, 13.608, -12.024], [2.566, 6.191, -11.884], [-5.476, 6.445, -11.889], [-1.639, 7.438, -11.737], [1.998, 10.556, -11.753], [-2.86, 11.348, -11.463], [0.129, 12.553, -11.427], [-5.335, 10.862, -11.103], [2.046, 8.374, -10.237], [-1.96, 5.004, -10.168], [-6.558, 8.635, -10.198], [-2.104, 13.39, -9.913], [-2.353, 9.209, -9.907], [-6.47, 13.186, -9.854], [4.29, 8.689, -8.676], [-4.124, 4.302, -8.634], [-0.017, 8.762, -8.551], [-4.492, 8.605, -8.453], [0.003, 4.395, -8.414], [-4.276, 13.086, -8.33], [-0.02, 2.117, -7.009], [-0.021, 6.607, -6.927], [0.044, 10.93, -6.982], [-4.357, 6.434, -6.95], [-4.385, 10.837, -6.921], [-4.371, 15.352, -6.942], [-6.555, 6.555, -5.408], [-6.555, 10.925, -5.408], [2.185, 6.555, -5.408], [-2.185, 2.185, -5.408], [-2.185, 6.555, -5.408], [-2.185, 10.925, -5.408], [-6.555, 8.74, -3.863], [2.185, 4.37, -3.863], [2.185, 8.74, -3.863], [-2.185, 4.37, -3.863], [-2.185, 8.74, -3.863], [-2.185, 13.11, -3.863], [-4.37, 4.37, -2.318], [-4.37, 8.74, -2.318], [-4.37, 13.11, -2.318], [0.0, 0.0, -2.318], [0.0, 4.37, -2.318], [0.0, 8.74, -2.318], [-4.37, 6.555, -0.772], [-4.37, 10.925, -0.772], [-4.37, 15.295, -0.772], [0.0, 2.185, -0.772], [0.0, 6.555, -0.772], [0.0, 10.925, -0.772], [-2.185, 2.185, 0.772], [-2.185, 6.555, 0.772], [-2.185, 10.925, 0.772], [-6.555, 6.555, 0.772], [-6.555, 10.925, 0.772], [2.185, 6.555, 0.772], [-2.185, 4.37, 2.318], [-2.185, 8.74, 2.318], [-2.185, 13.11, 2.318], [-6.555, 8.74, 2.318], [2.185, 4.37, 2.318], [2.185, 8.74, 2.318], [0.0, 0.0, 3.863], [0.0, 4.37, 3.863], [0.0, 8.74, 3.863], [-4.37, 4.37, 3.863], [-4.37, 8.74, 3.863], [-4.37, 13.11, 3.863], [0.0, 2.185, 5.408], [0.0, 6.555, 5.408], [0.0, 10.925, 5.408], [-4.37, 6.555, 5.408], [-4.37, 10.925, 5.408], [-4.37, 15.295, 5.408], [-6.557, 6.533, 6.948], [-6.541, 10.933, 6.993], [2.182, 6.544, 6.916], [-2.175, 2.192, 6.937], [-2.191, 6.594, 6.922], [-2.197, 10.893, 6.973], [-2.024, 4.417, 8.414], [2.143, 8.715, 8.44], [-2.165, 13.087, 8.513], [-6.49, 8.694, 8.516], [-6.462, 13.17, 8.529], [-2.255, 8.706, 8.553], [-4.219, 4.289, 9.837], [-4.386, 17.414, 9.914], [-0.02, 8.591, 10.013], [0.107, 4.418, 10.095], [-4.29, 13.191, 10.169], [-4.378, 8.581, 10.224], [-0.043, 10.87, 11.371], [-0.46, 2.143, 11.311], [-5.411, 10.983, 11.421], [-4.377, 6.208, 11.688], [-4.312, 15.46, 11.75], [-0.064, 6.558, 11.777], [-2.775, 10.973, 12.689], [-4.118, 8.899, 12.71], [1.188, 3.879, 12.719], [2.008, 11.027, 13.077], [-5.084, 13.116, 13.261], [-2.332, 7.178, 13.248], [1.18, 8.815, 13.388], [-1.991, 14.282, 13.412], [2.239, 6.485, 13.378], [-7.149, 8.006, 13.625], [-0.655, 11.963, 13.661], [-8.09, 10.363, 13.776], [-5.733, 10.828, 14.209], [-3.983, 5.743, 14.493], [-3.154, 12.519, 14.649], [-0.275, 7.279, 14.566], [3.254, 8.925, 14.647], [-4.461, 15.469, 15.068], [-1.876, 10.334, 15.19], [0.704, 5.01, 15.005], [-5.206, 8.51, 15.11], [-2.883, 3.574, 15.142], [-0.448, 2.821, 15.585], [0.631, 9.855, 15.606], [-2.795, 8.071, 15.556], [-5.606, 13.31, 15.693], [-2.066, 14.996, 15.813], [-7.582, 9.007, 16.327], [-1.601, 5.44, 16.329], [1.9, 7.157, 16.437], [-0.78, 12.438, 16.489], [-4.189, 10.609, 16.57], [-0.505, 7.689, 17.088], [-3.212, 12.93, 17.201], [2.996, 9.438, 17.088], [-4.01, 5.918, 17.089], [-6.656, 11.251, 16.916], [-1.645, 9.938, 17.576], [-4.315, 15.268, 17.552], [-2.565, 3.011, 17.542], [-5.127, 8.18, 17.548], [0.882, 4.745, 17.489], [-2.582, 7.43, 18.492], [-5.302, 12.721, 18.494], [0.924, 9.222, 18.48], [-1.727, 14.434, 18.563], [0.052, 2.238, 18.428], [-3.722, 9.686, 18.973], [2.327, 6.261, 18.891], [-0.254, 11.509, 18.915], [-7.221, 8.007, 18.885], [-1.144, 4.531, 18.898], [-0.072, 6.79, 19.548], [-2.74, 11.978, 19.568], [3.449, 8.529, 19.498], [-3.566, 5.027, 19.568], [-6.179, 10.255, 19.473], [-1.356, 9.369, 20.352], [-4.026, 14.58, 20.374], [-2.216, 2.424, 20.358], [-4.875, 7.575, 20.369], [1.238, 4.165, 20.378], [-2.442, 7.144, 21.013], [-5.074, 12.293, 20.961], [1.106, 8.912, 20.958], [-1.619, 14.074, 21.05], [0.232, 1.877, 20.905], [-3.932, 9.994, 21.426], [2.219, 6.645, 21.373], [-0.425, 11.836, 21.368], [-7.403, 8.288, 21.37], [-1.287, 4.893, 21.377], [-0.339, 7.439, 22.394], [-3.029, 12.482, 22.417], [3.198, 9.144, 22.332], [-3.89, 5.625, 22.418], [-6.488, 10.759, 22.36], [-1.829, 10.235, 22.756], [-4.473, 15.569, 22.818], [-2.713, 3.384, 22.802], [-5.367, 8.461, 22.823], [0.795, 5.172, 22.788], [-2.904, 8.031, 23.482], [-5.569, 13.26, 23.367], [0.655, 9.883, 23.369], [-2.074, 14.932, 23.452], [-0.267, 2.902, 23.368], [-4.345, 10.526, 24.312], [2.029, 7.301, 24.271], [-0.771, 12.344, 24.156], [-7.701, 8.881, 24.313], [-1.528, 5.515, 24.15]]}}, {"contact_face": "(101)", "contact_strains_percent": [5.3, -6.5], "area_angstrom2": 114.6, "formula": "Al54Ga30Pd70Sb48", "electron_barrier_eV": 0.93, "hole_barrier_eV": 0.64, "interface_energy_J_per_m2": 0.29, "rough_electron_barriers_at_the_semiconductors_upper_and_lower_faces_from_the_field_in_its_middle_eV": [1.04, 0.82], "depth_of_the_deepest_atom_whose_bonding_differs_from_the_bulks_angstrom": 4.7, "k_mesh": [4, 2, 1], "largest_force_eV_per_angstrom": 0.047, "relaxation_settled": true, "thickest_mixed_layer_angstrom": 4.3, "contact_atoms": 100, "contact_atoms_over_3.6_angstrom_from_the_semiconductors": 38, "structure_from_the_learned_potential": {"lattice_angstrom": [[4.37, 8.74, 0.0], [-8.74, 8.74, 0.0], [6.545, 0.055, 37.44]], "species": ["Pd", "Pd", "Pd", "Pd", "Pd", "Pd", "Ga", "Ga", "Ga", "Pd", "Pd", "Pd", "Pd", "Pd", "Ga", "Pd", "Ga", "Ga", "Al", "Al", "Pd", "Pd", "Pd", "Pd", "Pd", "Pd", "Al", "Al", "Pd", "Al", "Al", "Pd", "Ga", "Pd", "Sb", "Sb", "Sb", "Sb", "Sb", "Sb", "Pd", "Al", "Al", "Al", "Al", "Al", "Al", "Sb", "Sb", "Sb", "Sb", "Sb", "Sb", "Al", "Al", "Al", "Al", "Al", "Al", "Sb", "Sb", "Sb", "Sb", "Sb", "Sb", "Al", "Al", "Al", "Al", "Al", "Al", "Sb", "Sb", "Sb", "Sb", "Sb", "Sb", "Al", "Al", "Al", "Al", "Al", "Al", "Sb", "Sb", "Sb", "Sb", "Sb", "Sb", "Al", "Al", "Al", "Al", "Al", "Al", "Sb", "Sb", "Sb", "Sb", "Sb", "Sb", "Al", "Al", "Al", "Al", "Al", "Al", "Sb", "Sb", "Sb", "Sb", "Sb", "Sb", "Sb", "Al", "Al", "Al", "Al", "Sb", "Pd", "Sb", "Al", "Sb", "Sb", "Pd", "Sb", "Pd", "Pd", "Al", "Pd", "Pd", "Pd", "Pd", "Ga", "Al", "Pd", "Al", "Pd", "Al", "Pd", "Al", "Ga", "Ga", "Pd", "Pd", "Al", "Pd", "Ga", "Pd", "Pd", "Pd", "Pd", "Al", "Pd", "Pd", "Pd", "Ga", "Ga", "Ga", "Ga", "Ga", "Ga", "Ga", "Pd", "Pd", "Pd", "Pd", "Pd", "Pd", "Pd", "Pd", "Pd", "Ga", "Ga", "Ga", "Pd", "Pd", "Pd", "Pd", "Pd", "Pd", "Ga", "Ga", "Ga", "Pd", "Pd", "Pd", "Pd", "Pd", "Pd", "Pd", "Pd", "Pd", "Ga", "Ga", "Ga", "Ga", "Ga", "Ga", "Pd", "Pd", "Pd"], "cartesian_positions_angstrom": [[-2.846, 15.83, -15.152], [2.978, 9.996, -15.076], [0.006, 12.864, -14.947], [-6.832, 9.801, -15.052], [-1.103, 4.001, -14.897], [-3.993, 6.826, -14.82], [1.317, 3.352, -14.594], [-4.353, 9.204, -14.614], [-1.407, 6.419, -14.65], [0.11, 10.098, -14.56], [3.171, 7.396, -14.267], [-2.732, 13.223, -14.275], [-5.562, 13.509, -13.602], [-2.53, 10.592, -13.535], [-2.792, 2.885, -13.382], [0.43, 7.561, -13.354], [-8.466, 9.191, -13.261], [-5.184, 5.858, -12.949], [-4.819, 11.325, -12.935], [-3.63, 15.083, -12.842], [-6.174, 8.164, -12.83], [-2.662, 5.221, -12.7], [-2.372, 8.032, -12.711], [0.546, 4.783, -12.574], [2.268, 9.463, -12.419], [-0.63, 12.276, -12.134], [-0.428, 9.674, -12.142], [2.314, 6.557, -11.943], [-7.073, 10.782, -11.831], [-0.894, 6.464, -11.497], [-0.758, 2.714, -11.689], [-4.337, 9.559, -11.248], [-2.708, 11.383, -11.073], [-4.43, 13.419, -11.059], [-1.964, 14.034, -10.237], [1.824, 4.151, -10.244], [-6.647, 8.543, -10.229], [-2.251, 4.383, -10.098], [2.298, 8.467, -10.013], [-2.15, 8.458, -9.994], [-0.599, 10.712, -9.777], [-4.359, 13.14, -8.607], [-4.471, 8.76, -8.584], [-0.065, 13.094, -8.522], [0.15, 8.674, -8.49], [-8.701, 8.709, -8.477], [-0.127, 4.397, -8.44], [0.001, 2.171, -6.963], [0.002, 6.556, -6.911], [-0.014, 10.908, -6.945], [-4.367, 6.574, -6.976], [-4.363, 10.949, -7.029], [-4.367, 15.262, -6.96], [-6.555, 6.555, -5.408], [-6.555, 10.925, -5.408], [2.185, 6.555, -5.408], [-2.185, 2.185, -5.408], [-2.185, 6.555, -5.408], [-2.185, 10.925, -5.408], [-6.555, 8.74, -3.863], [2.185, 4.37, -3.863], [2.185, 8.74, -3.863], [-2.185, 4.37, -3.863], [-2.185, 8.74, -3.863], [-2.185, 13.11, -3.863], [-4.37, 4.37, -2.318], [-4.37, 8.74, -2.318], [-4.37, 13.11, -2.318], [0.0, 0.0, -2.318], [0.0, 4.37, -2.318], [0.0, 8.74, -2.318], [-4.37, 6.555, -0.772], [-4.37, 10.925, -0.772], [-4.37, 15.295, -0.772], [0.0, 2.185, -0.772], [0.0, 6.555, -0.772], [0.0, 10.925, -0.772], [-2.185, 2.185, 0.772], [-2.185, 6.555, 0.772], [-2.185, 10.925, 0.772], [-6.555, 6.555, 0.772], [-6.555, 10.925, 0.772], [2.185, 6.555, 0.772], [-2.185, 4.37, 2.318], [-2.185, 8.74, 2.318], [-2.185, 13.11, 2.318], [-6.555, 8.74, 2.318], [2.185, 4.37, 2.318], [2.185, 8.74, 2.318], [0.0, 0.0, 3.863], [0.0, 4.37, 3.863], [0.0, 8.74, 3.863], [-4.37, 4.37, 3.863], [-4.37, 8.74, 3.863], [-4.37, 13.11, 3.863], [0.0, 2.185, 5.408], [0.0, 6.555, 5.408], [0.0, 10.925, 5.408], [-4.37, 6.555, 5.408], [-4.37, 10.925, 5.408], [-4.37, 15.295, 5.408], [-6.565, 6.469, 6.924], [-6.568, 10.917, 6.942], [2.184, 6.572, 6.978], [-2.154, 2.235, 6.922], [-2.143, 6.656, 7.04], [-2.226, 10.889, 6.953], [-6.471, 8.66, 8.382], [-1.631, 4.388, 8.491], [2.137, 8.828, 8.474], [1.966, 4.349, 8.486], [-2.562, 13.045, 8.504], [-2.247, 8.836, 8.675], [0.134, 12.503, 9.512], [-4.305, 17.458, 9.814], [0.039, 9.575, 10.04], [-4.556, 8.842, 10.27], [-4.822, 12.419, 10.266], [-0.31, 6.663, 11.084], [1.572, 4.581, 11.229], [-4.468, 6.204, 11.225], [-1.091, 3.71, 11.286], [-5.273, 15.583, 11.534], [-7.751, 10.573, 11.608], [1.044, 11.361, 11.805], [-2.328, 11.466, 11.778], [-5.018, 10.527, 11.985], [-0.6, 9.19, 12.437], [1.94, 9.085, 12.536], [-4.418, 13.219, 12.605], [-2.394, 6.927, 12.671], [-1.168, 13.537, 13.283], [-5.412, 7.841, 13.112], [-3.166, 9.225, 13.295], [-2.969, 4.614, 13.402], [-0.38, 4.96, 13.364], [-3.084, 15.226, 13.435], [-1.037, 2.225, 13.531], [2.08, 4.952, 13.637], [3.855, 8.168, 14.02], [-0.241, 11.164, 14.066], [-0.167, 7.361, 14.05], [-7.126, 9.717, 14.247], [-2.887, 11.648, 14.511], [1.314, 9.138, 14.954], [-5.291, 11.741, 14.926], [-4.619, 14.172, 15.198], [-4.454, 6.811, 15.228], [-1.548, 9.25, 15.351], [0.993, 3.27, 15.408], [-4.677, 9.407, 15.314], [-1.972, 6.313, 15.462], [-1.473, 3.904, 15.549], [1.367, 6.202, 15.631], [-4.027, 4.341, 15.78], [-6.906, 7.607, 15.712], [-0.856, 1.359, 15.972], [-2.298, 13.634, 15.989], [3.307, 7.518, 16.43], [0.169, 10.676, 16.653], [-3.218, 10.568, 17.022], [-6.01, 13.335, 17.23], [-0.288, 7.609, 17.063], [-3.241, 7.938, 17.31], [-6.071, 10.827, 17.305], [-0.277, 5.007, 17.472], [-3.891, 14.872, 17.827], [1.752, 9.082, 17.781], [-1.44, 12.137, 17.839], [-5.311, 6.073, 17.768], [-8.239, 8.967, 17.82], [-2.304, 3.093, 17.824], [-5.709, 8.474, 18.018], [0.285, 2.682, 18.168], [-2.762, 5.552, 18.016], [-4.089, 12.332, 18.668], [1.835, 6.509, 18.524], [-1.204, 9.481, 18.462], [-4.009, 9.737, 19.422], [1.896, 3.952, 19.566], [-1.032, 6.901, 19.436], [-2.251, 13.648, 19.814], [3.631, 7.813, 19.68], [0.61, 10.65, 19.799], [-6.924, 7.306, 19.98], [-1.147, 1.517, 19.908], [-4.032, 4.355, 19.874], [-3.852, 7.092, 20.013], [-6.787, 10.022, 20.046], [-0.936, 4.264, 20.106], [-4.754, 14.288, 20.619], [1.233, 8.359, 20.558], [-1.843, 11.322, 20.564], [-4.938, 11.629, 20.917], [0.939, 5.824, 20.89], [-2.038, 8.738, 20.822], [-5.349, 8.367, 21.597], [0.359, 2.637, 21.582], [-2.55, 5.551, 21.565], [-5.458, 5.78, 21.974], [-8.56, 8.697, 21.866], [-2.575, 2.892, 21.921]]}, "structure_relaxed_in_r2scan": {"lattice_angstrom": [[4.37, 8.74, 0.0], [-8.74, 8.74, 0.0], [6.52, 0.04, 37.46]], "species": ["Pd", "Pd", "Pd", "Pd", "Pd", "Pd", "Ga", "Ga", "Ga", "Pd", "Pd", "Pd", "Pd", "Pd", "Ga", "Pd", "Ga", "Ga", "Al", "Al", "Pd", "Pd", "Pd", "Pd", "Pd", "Pd", "Al", "Al", "Pd", "Al", "Al", "Pd", "Ga", "Pd", "Sb", "Sb", "Sb", "Sb", "Sb", "Sb", "Pd", "Al", "Al", "Al", "Al", "Al", "Al", "Sb", "Sb", "Sb", "Sb", "Sb", "Sb", "Al", "Al", "Al", "Al", "Al", "Al", "Sb", "Sb", "Sb", "Sb", "Sb", "Sb", "Al", "Al", "Al", "Al", "Al", "Al", "Sb", "Sb", "Sb", "Sb", "Sb", "Sb", "Al", "Al", "Al", "Al", "Al", "Al", "Sb", "Sb", "Sb", "Sb", "Sb", "Sb", "Al", "Al", "Al", "Al", "Al", "Al", "Sb", "Sb", "Sb", "Sb", "Sb", "Sb", "Al", "Al", "Al", "Al", "Al", "Al", "Sb", "Sb", "Sb", "Sb", "Sb", "Sb", "Sb", "Al", "Al", "Al", "Al", "Sb", "Pd", "Sb", "Al", "Sb", "Sb", "Pd", "Sb", "Pd", "Pd", "Al", "Pd", "Pd", "Pd", "Pd", "Ga", "Al", "Pd", "Al", "Pd", "Al", "Pd", "Al", "Ga", "Ga", "Pd", "Pd", "Al", "Pd", "Ga", "Pd", "Pd", "Pd", "Pd", "Al", "Pd", "Pd", "Pd", "Ga", "Ga", "Ga", "Ga", "Ga", "Ga", "Ga", "Pd", "Pd", "Pd", "Pd", "Pd", "Pd", "Pd", "Pd", "Pd", "Ga", "Ga", "Ga", "Pd", "Pd", "Pd", "Pd", "Pd", "Pd", "Ga", "Ga", "Ga", "Pd", "Pd", "Pd", "Pd", "Pd", "Pd", "Pd", "Pd", "Pd", "Ga", "Ga", "Ga", "Ga", "Ga", "Ga", "Pd", "Pd", "Pd"], "cartesian_positions_angstrom": [[-2.827, 15.784, -15.162], [2.998, 9.996, -15.096], [0.006, 12.866, -14.967], [-6.867, 9.81, -15.009], [-1.072, 4.036, -14.992], [-4.055, 6.843, -14.796], [1.327, 3.378, -14.672], [-4.401, 9.202, -14.626], [-1.477, 6.42, -14.646], [0.12, 10.111, -14.494], [3.153, 7.401, -14.218], [-2.777, 13.197, -14.169], [-5.6, 13.508, -13.57], [-2.555, 10.572, -13.553], [-2.67, 2.9, -13.447], [0.401, 7.54, -13.323], [-8.498, 9.216, -13.227], [-5.248, 5.83, -12.955], [-4.873, 11.272, -12.984], [-3.678, 15.102, -12.823], [-6.206, 8.165, -12.813], [-2.706, 5.215, -12.716], [-2.388, 8.036, -12.711], [0.509, 4.728, -12.58], [2.22, 9.469, -12.392], [-0.56, 12.23, -12.136], [-0.464, 9.662, -12.111], [2.256, 6.538, -11.918], [-7.047, 10.775, -11.756], [-0.943, 6.434, -11.497], [-0.753, 2.629, -11.591], [-4.344, 9.571, -11.2], [-2.68, 11.355, -11.128], [-4.435, 13.301, -11.066], [-1.968, 13.952, -10.188], [1.809, 4.188, -10.228], [-6.63, 8.461, -10.215], [-2.22, 4.351, -10.08], [2.3, 8.438, -9.988], [-2.154, 8.429, -9.984], [-0.659, 10.766, -9.703], [-4.307, 13.142, -8.611], [-4.463, 8.789, -8.581], [-0.03, 13.087, -8.497], [0.128, 8.691, -8.5], [-8.676, 8.733, -8.483], [-0.134, 4.421, -8.413], [0.003, 2.186, -6.952], [0.002, 6.583, -6.896], [-0.01, 10.904, -6.933], [-4.366, 6.584, -6.975], [-4.366, 10.966, -7.013], [-4.368, 15.272, -6.963], [-6.555, 6.555, -5.408], [-6.555, 10.925, -5.408], [2.185, 6.555, -5.408], [-2.185, 2.185, -5.408], [-2.185, 6.555, -5.408], [-2.185, 10.925, -5.408], [-6.555, 8.74, -3.863], [2.185, 4.37, -3.863], [2.185, 8.74, -3.863], [-2.185, 4.37, -3.863], [-2.185, 8.74, -3.863], [-2.185, 13.11, -3.863], [-4.37, 4.37, -2.318], [-4.37, 8.74, -2.318], [-4.37, 13.11, -2.318], [0.0, 0.0, -2.318], [0.0, 4.37, -2.318], [0.0, 8.74, -2.318], [-4.37, 6.555, -0.772], [-4.37, 10.925, -0.772], [-4.37, 15.295, -0.772], [0.0, 2.185, -0.772], [0.0, 6.555, -0.772], [0.0, 10.925, -0.772], [-2.185, 2.185, 0.772], [-2.185, 6.555, 0.772], [-2.185, 10.925, 0.772], [-6.555, 6.555, 0.772], [-6.555, 10.925, 0.772], [2.185, 6.555, 0.772], [-2.185, 4.37, 2.318], [-2.185, 8.74, 2.318], [-2.185, 13.11, 2.318], [-6.555, 8.74, 2.318], [2.185, 4.37, 2.318], [2.185, 8.74, 2.318], [0.0, 0.0, 3.863], [0.0, 4.37, 3.863], [0.0, 8.74, 3.863], [-4.37, 4.37, 3.863], [-4.37, 8.74, 3.863], [-4.37, 13.11, 3.863], [0.0, 2.185, 5.408], [0.0, 6.555, 5.408], [0.0, 10.925, 5.408], [-4.37, 6.555, 5.408], [-4.37, 10.925, 5.408], [-4.37, 15.295, 5.408], [-6.575, 6.431, 6.923], [-6.572, 10.936, 6.931], [2.18, 6.563, 6.976], [-2.146, 2.254, 6.947], [-2.125, 6.629, 7.05], [-2.219, 10.915, 6.949], [-6.491, 8.663, 8.322], [-1.456, 4.385, 8.532], [2.158, 8.826, 8.477], [1.806, 4.363, 8.478], [-2.623, 13.022, 8.552], [-2.205, 8.847, 8.639], [0.139, 12.72, 9.547], [-4.274, 17.45, 9.818], [0.057, 9.43, 10.084], [-4.54, 8.96, 10.13], [-4.818, 12.317, 10.262], [-0.3, 6.568, 11.065], [1.788, 4.651, 11.22], [-4.439, 6.393, 11.118], [-1.223, 3.663, 11.314], [-5.184, 15.572, 11.544], [-7.818, 10.598, 11.618], [0.893, 11.348, 11.712], [-2.237, 11.44, 11.768], [-5.06, 10.453, 11.981], [-0.599, 9.118, 12.462], [1.927, 9.061, 12.549], [-4.357, 13.142, 12.621], [-2.382, 6.854, 12.665], [-1.1, 13.55, 13.161], [-5.414, 7.766, 13.137], [-3.122, 9.201, 13.232], [-2.946, 4.55, 13.422], [-0.359, 4.935, 13.328], [-3.08, 15.187, 13.454], [-1.176, 2.252, 13.509], [2.109, 4.866, 13.656], [3.926, 8.263, 14.01], [-0.244, 11.131, 14.054], [-0.212, 7.315, 14.109], [-7.01, 9.705, 14.222], [-2.78, 11.77, 14.626], [1.314, 9.107, 14.955], [-5.231, 11.751, 14.968], [-4.618, 14.211, 15.192], [-4.468, 6.81, 15.285], [-1.548, 9.253, 15.375], [0.985, 3.219, 15.352], [-4.578, 9.411, 15.215], [-2.016, 6.285, 15.496], [-1.479, 3.891, 15.557], [1.375, 6.159, 15.626], [-4.069, 4.301, 15.76], [-6.876, 7.618, 15.752], [-0.831, 1.359, 15.935], [-2.321, 13.738, 16.058], [3.283, 7.539, 16.378], [0.184, 10.669, 16.654], [-3.267, 10.534, 17.051], [-6.045, 13.3, 17.222], [-0.265, 7.585, 17.061], [-3.286, 7.943, 17.319], [-6.085, 10.776, 17.254], [-0.296, 4.989, 17.454], [-3.962, 14.902, 17.856], [1.774, 9.091, 17.788], [-1.498, 12.12, 17.8], [-5.326, 6.071, 17.835], [-8.267, 8.97, 17.821], [-2.337, 3.122, 17.852], [-5.736, 8.464, 18.14], [0.245, 2.669, 18.158], [-2.788, 5.566, 18.065], [-4.141, 12.334, 18.658], [1.83, 6.5, 18.504], [-1.182, 9.467, 18.436], [-3.988, 9.755, 19.439], [1.869, 3.928, 19.541], [-1.026, 6.896, 19.413], [-2.282, 13.634, 19.806], [3.604, 7.829, 19.696], [0.624, 10.672, 19.771], [-6.957, 7.29, 20.048], [-1.141, 1.531, 19.93], [-4.06, 4.375, 19.89], [-3.823, 7.12, 20.089], [-6.788, 10.026, 20.083], [-0.926, 4.282, 20.15], [-4.802, 14.302, 20.618], [1.194, 8.381, 20.572], [-1.828, 11.3, 20.535], [-4.953, 11.631, 20.919], [0.982, 5.84, 20.85], [-1.982, 8.737, 20.811], [-5.377, 8.383, 21.641], [0.346, 2.647, 21.62], [-2.571, 5.517, 21.617], [-5.475, 5.8, 22.0], [-8.603, 8.702, 21.906], [-2.614, 2.89, 21.924]]}}], "notes_on_the_results": {"notes": ["the chemical potentials given are in the middle of the range that the two crystals allow; the search could add or remove atoms at those, as if from a reservoir, and the interface energy includes what that gained; had the two crystals been their only source, with pure elements left over, the same cells would give about 0.8 J/m², or less if those elements reacted in turn", "in 1 of its 2 cells the two crystals have mixed, so the interface isn't abrupt: the barrier there is that of the mixed layer found, and not of the contact's own crystal and face, and the interface energy includes the heat of that reaction, as far as this thin cell and short search let it go"]}, "run_times": ["structure search with the learned potential PET-MAD, 2 runs (202 to 220 atoms): 1,482 to 1,757 s each on 16 vCPUs (AMD EPYC).", "r²SCAN relaxation in our DFT code, 2 runs (202 to 220 atoms): 212 to 545 s each on 60 vCPUs (AMD EPYC).", "r²SCAN single point in our DFT code (220 atoms): 513 s on 60 vCPUs (AMD EPYC).", "r²SCAN single point in our DFT code (202 atoms): 150 s on 60 vCPUs (AMD EPYC)."]}